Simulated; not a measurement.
{"formula": "La2Ta3O8S2", "space_group": "Pnnm", "property": "self-trapping of a carrier as a small polaron", "of": {"carrier": "electron"}, "method": {"name": "r²SCAN supercell at one k-point, searched from several distortions in PBEsol, with the carrier's self-interaction avoided by taking its energy from an orbital of the distorted, neutral cell and its forces from a run with a twentieth of it, and corrected for the cell's size", "program": "VASP 6.6.1, with our DFT code for the permittivities, and pydefect 0.10.1 for the correction", "known_error": "In 34 cases in oxides and halides, of which only three were free holes, it agreed with measurement on whether a carrier traps itself."}, "notes": ["The supercell has 120 atoms, and its images lie 12.5 Å apart. In that cell, at one mean-value k-point, away from Γ, VASP relaxed two starting distortions with PBEsol, and then with r²SCAN the lowest that stayed localised. In r²SCAN, at that k-point, the undistorted cell's lowest empty orbital is 83% on Ta, 9% on O and 8% on La, counting only what lies within spheres about the atoms, which would miss much of it if it is s-like. The electron's level is the energy of the lowest empty orbital of the distorted, neutral cell.", "The values leave out spin–orbit coupling.", "The remaining notes are on the crystal's structure and ground state.", "The gap in r²SCAN is typically 20 to 30% too narrow, by our tests."], "values": {"trapping_energy_eV": null}, "structure": {"cell": {"a": 9.893, "b": 11.83, "c": 7.657}, "sites": [["La", "4g", 0.2055, 0.3353, 0], ["La", "4g", 0.2713, 0.8449, 0], ["Ta", "4e", 0, 0, 0.287], ["Ta", "8h", 0.1365, 0.5809, 0.2502], ["O", "4g", 0.1332, 0.554, 0], ["O", "4g", 0.3493, 0.0498, 0], ["O", "8h", 0.0558, 0.3976, 0.2559], ["O", "8h", 0.1969, 0.9756, 0.2656], ["O", "8h", 0.2129, 0.7226, 0.25], ["S", "4g", 0.0195, 0.1327, 0], ["S", "4g", 0.4822, 0.6536, 0]], "relaxed_in": "r²SCAN", "starting_structure": "a calculated one from the Materials Project"}, "ground_state": {"method": "r²SCAN", "program": "our DFT code", "energy_above_hull_meV_per_atom": 0, "magnetic_order": "none"}, "notes_on_the_results": {"notes": ["Self-trapping energy: not settled, since from one starting structure its level reached the other band edge, which a semilocal gap puts too near, and the method can't follow it there. Another starting structure left the electron on and around one Ta (one with 6 O neighbours), where it gains 0.30 eV over a free one at the conduction-band bottom, so by this method the trapping energy is at least that.", "In that state its level lies 0.71 eV below the conduction-band bottom. These numbers, and the structure below, are only for information and may be wrong.", "32% of its orbital is on one Ta, with 37% in all on three more Ta, up to 7.7 Å away. The first Ta's 6 bonds to O, of 1.85 to 2.31 Å, change by between −0.01 and +0.06 Å.", "These energies already include pydefect's correction for the cell's small size, mostly for the ions' polarisation beyond it. It lowers the electron's energy by 0.21 eV and deepens its level by 0.41 eV, but those parts depend on the supercell. The correction uses a high-frequency permittivity of 5.3 to 6.6 by axis, and a static permittivity of 17 to 29 by axis."]}, "run_times": {"this_property": ["Our DFT code, r²SCAN single point (60 atoms, 12 k-points): 35 s on 4 vCPUs (AMD EPYC).", "Our DFT code, r²SCAN DFPT Γ-point phonons, permittivity and Born charges with their ground state (60 atoms, 24 k-points, further k-points of its own for the field's response): 13 min on 16 vCPUs (Intel Xeon).", "pydefect, finite-size charge corrections, 2 runs: 5 to 9 s each on 4 vCPUs (AMD EPYC)."]}}